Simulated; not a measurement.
{"property": "core-level binding energies and their shifts (XPS)", "surface": "bare amorphous InGaZnO₄", "species": "Si2Cl6 (hexachlorodisilane), adsorbed whole. 1 of its Si is bonded to 1 O of the surface; 1 of its Cl is bonded to 1 Zn of the surface; 1 of its Cl is bonded to 1 In of the surface.", "structure_from": "r²SCAN+rVV10 in our DFT code relaxed it, after a search with a learned potential. It's the lowest structure found in which the adsorbate stays whole, but the search also met a lower product of a reaction. In that functional it lies at -2.02 eV from the clean slab and the free adsorbate.", "slab": "The slab was cut from a glass that the learned potential PET-MAD-S 1.6 quenched from the melt, and that r²SCAN+rVV10 relaxed to zero stress. Its lower part is held, and carries three split water molecules. That potential placed the water, and annealed the slab, and r²SCAN+rVV10 then chose among several forms. Here its cell has 51 O, 12 Zn, 12 In, 12 Ga, 6 H, 2 Si and 6 Cl in all, on 1.16 nm², which makes 0.86 of the added species per nm². This is one patch of 1.2 nm² of one glass, whose sites differ from each other and from other patches'.", "definition": "A binding energy is the energy that takes one electron out of that atom's core shell, with the other electrons relaxed and the nuclei held, as in the main line of an X-ray photoelectron spectrum (XPS). It counts from the clean face's vacuum level, with the substrate's own lines held where they are on the clean face, as spectra are aligned in practice. A measured spectrum counts from the sample's Fermi level, and so lies several eV lower, so it's the distances between the lines here, the substrate's included, that compare with one. A shift is this line less the other, so that a positive one is a higher binding energy. Its initial-state part is the change in the depth of the shell's Kohn–Sham level without a hole, and its final-state part is the rest, which is negative where the hole is better screened. Satellites, multiplets and vibrations are left out.", "method": "Plane-wave PAW DFT in VASP 6.6.1, in r²SCAN, HSE06 and PBEsol, all on that one structure, with a cutoff of 450 eV, real-space projectors, Gaussian smearing of 0.05 eV, the Γ point, and the Coulomb kernel cut off across the vacuum. The PAW files are O, Zn, In_d, Ga_d, H, Si_GW and Cl_GW. Each energy is the difference of two self-consistent total energies, with and without the hole (ΔSCF). The hole is spherical and has no spin, and the rest of the core is frozen. The runs have no spin. The electron leaves the slab. Our own classical correction turns the thin slab, with a hole in every cell, into a thick solid with one hole. It treats the hole as a charge in a layered dielectric (after Komsa and Pasquarello, Phys. Rev. Lett. 110, 095505, 2013), whose permittivity is the slab's own answer to a field in r²SCAN. With a hole the bands' fillings are held, with few or no empty bands, so VASP's warnings of too few bands and of their order are expected. The energy is minimised until a step gains under 3 meV, or for at most 16 steps (twice, if those still gain over 30), in PBEsol from the ground state's orbitals, and then in each other functional from the last one's. That aims at the state which grows out of the ground state, though where the hole pulls an empty level down, electrons can drift into it. Charges are Bader's, from critic2, and count the hole's own. They're only a rough guide to a shift, since a hole makes its atom's basin swell, and the border between two atoms of one element moves easily. So a species' gain of Bader electrons overstates what the hole draws from the slab, most of all where its atom is bonded to the surface. A bond here is a distance within about 0.4 Å of the sum of two covalent radii.", "scale": "The calculation gives only differences, so each functional is made to match one measured line of each element, which no shift depends on: Si 2p3/2 at 107.1 eV in SiH4 gas (our estimate from the 107.3 eV that Ozaki et al., 2016 give for Si 2p, which we take for the doublet's centre); Cl 2p3/2 at 207.39 eV in HCl gas (as given by Beach, 1985); Zn 2p3/2 at 1021.8 eV from the Fermi level in zinc (as given by the X-Ray Data Booklet), with HSE06 made to match r²SCAN on ZnMe2 gas instead; In 3d5/2 at 443.9 eV from the Fermi level in indium (as given by the X-Ray Data Booklet), with HSE06 made to match r²SCAN on InMe3 gas instead; O 1s at 539.9 eV in H2O gas (as given by Ozaki et al., 2016); Ga 2p3/2 at 1116.4 eV from the Fermi level in gallium (as given by the X-Ray Data Booklet), with HSE06 made to match r²SCAN on GaMe3 gas instead. ", "known_errors": "Our lab check was on OH, water and small molecules on oxides, half of them on TiO₂. r²SCAN missed 14 measured shifts between two lines of one element in one sample by 0.30 eV on average, or 11% of their mean size (HSE06 by 0.31 eV and PBEsol by 0.29 eV), and by 1.1 at most, and had the right sign in 14 of the 14 of 0.2 eV or more. It missed 4 distances between lines of unlike elements by 0.34 eV on average, or 0.16% (HSE06 by 0.26 eV and PBEsol by 0.53 eV), and by 0.5 at most. That met our own marks. It had no case like this one, with such a species on this sort of substrate, so these values' errors may be larger. The scale of Zn, In and Ga is set in a metallic crystal, and carries over to other materials less well. On such scales r²SCAN's binding energies of gases were off from measurements by -0.1 to +0.1 eV for Sn, -1.2 to -0.3 eV for Ti, -1.1 to -0.3 eV for Cr, +0.3 to +0.4 eV for Fe and +0.2 to +0.9 eV for Co (at most 0.3%), and no other element was tested. A distance between such a line and another element's has that error too, and shifts between like compounds should be surer. On the molecules by which we chose the PAW files, r²SCAN's shifts differed on average from those of all-electron PySCF, whose whole core relaxes, by 0.18 eV for Si (7%; 6 molecules; 0.11 eV in the final-state part alone), 0.09 eV for Cl (3%; 7 molecules; 0.03 eV in the final-state part alone), 0.14 eV for Zn (6%; 3 molecules; 0.29 eV in the final-state part alone), 0.04 eV for In (2%; 3 molecules; 0.08 eV in the final-state part alone), 0.03 eV for O (2%; 8 molecules; 0.05 eV in the final-state part alone) and 0.04 eV for Ga (2%; 4 molecules; 0.29 eV in the final-state part alone). In tests on a few insulators and semiconductors, a line moved by 0.03 eV on average and 0.16 at most with the holes twice as far apart, at the same coverage (21 holes, in PBEsol); by 0.03 eV on average and 0.10 at most with a thicker slab (9 holes, in PBEsol); by 0.01 eV on average and 0.08 at most with a finer k-mesh (15 holes, in PBEsol); by 0.03 eV on average and 0.13 at most with a cutoff of 600 eV and exact projectors (9 holes, in r²SCAN). Between our thin slabs of one compound, the distance of the substrate's own lines from each other varies by up to about 0.4 eV (0.7 in SrTiO₃). No shift of a surface species from a free molecule was checked against measurements, and such a one also has the error of the face's vacuum level. The lines are for this coverage, and include the field of the species in the other cells. In three PBEsol tests outside metals, a quarter of the coverage moved a line by 0.14 to 0.37 eV, or 14 to 27% of the species' change to the vacuum level. A line also depends on its structure: bonds 0.02 Å shorter moved one molecule's Hf 4f by 0.22 eV.", "substrate": {"about": "Its own lines are of a hole on one atom near the clean slab's middle, which is only 5 Å under its outermost atoms, moved by their initial-state shifts to the mean of that element's atoms there.", "binding_energy_eV": {"In 3d5/2": {"r²SCAN": 450.38, "HSE06": 450.5, "PBEsol": 450.19}, "Ga 2p3/2": {"r²SCAN": 1123.01, "HSE06": 1123.15, "PBEsol": 1122.76}, "Zn 2p3/2": {"r²SCAN": 1027.16, "HSE06": 1027.3, "PBEsol": 1027.0}, "O 1s": {"r²SCAN": 536.04, "HSE06": 536.05, "PBEsol": 536.09}}, "standard_deviation_of_those_atoms'_levels_in_r²SCAN_eV": {"In": 0.25, "Ga": 0.2, "Zn": 0.23, "O": 0.27}, "electronic_permittivity_in_the_slab's_middle_in_r²SCAN": 4.2, "change_of_the_vacuum_level_from_the_clean_face's_in_r²SCAN_eV": 0.09}, "lines": [{"line": "Si 2p3/2", "atom": "Si1", "which_is": "Si in Si2Cl6, bonded to 3 Cl and Si, and to O of the surface", "atoms_like_it_with_itself": 1, "bond_lengths_ang": {"Cl": [2.09, 2.12, 2.19], "Si": [2.48], "surface O": [1.68]}, "height_over_the_clean_face's_outermost_heavy_atom_ang": 1.3, "binding_energy_eV": {"r²SCAN": 108.65, "HSE06": 108.81, "PBEsol": 108.4}, "shifts": [{"from": "free Si2Cl6's Si bonded to 3 Cl and Si", "eV": {"r²SCAN": -0.53, "HSE06": -0.49, "PBEsol": -0.65}, "initial-state_part_in_r²SCAN_eV": 0.55, "final-state_part_in_r²SCAN_eV": -1.08}], "in_r²SCAN": {"bader_charge_without_and_with_the_hole_e": [2.77, 1.96], "species'_gain_of_bader_electrons_with_the_hole": 0.27, "correction_for_the_hole's_images_already_included_eV": 3.07}}, {"line": "Cl 2p3/2", "atom": "Cl2", "which_is": "Cl in Si2Cl6, bonded to Si, and to Zn of the surface", "atoms_like_it_with_itself": 1, "bond_lengths_ang": {"Si": [2.19], "surface Zn": [2.41]}, "height_over_the_clean_face's_outermost_heavy_atom_ang": 0.5, "binding_energy_eV": {"r²SCAN": 205.86, "HSE06": 205.91, "PBEsol": 205.72}, "shifts": [{"from": "free Si2Cl6's Cl bonded to Si", "eV": {"r²SCAN": -0.59, "HSE06": -0.56, "PBEsol": -0.7}, "initial-state_part_in_r²SCAN_eV": 0.92, "final-state_part_in_r²SCAN_eV": -1.51}], "in_r²SCAN": {"bader_charge_without_and_with_the_hole_e": [-0.7, -0.03], "species'_gain_of_bader_electrons_with_the_hole": 0.18, "correction_for_the_hole's_images_already_included_eV": 2.99}}, {"line": "Si 2p3/2", "atom": "Si3", "which_is": "Si in Si2Cl6, bonded to 3 Cl and Si", "atoms_like_it_with_itself": 1, "bond_lengths_ang": {"Cl": [2.04, 2.15, 2.19], "Si": [2.48]}, "height_over_the_clean_face's_outermost_heavy_atom_ang": 1.5, "binding_energy_eV": {"r²SCAN": 108.27, "HSE06": 108.47, "PBEsol": 108.09}, "shifts": [{"from": "free Si2Cl6's Si bonded to 3 Cl and Si", "eV": {"r²SCAN": -0.92, "HSE06": -0.83, "PBEsol": -0.96}, "initial-state_part_in_r²SCAN_eV": 0.14, "final-state_part_in_r²SCAN_eV": -1.06}], "in_r²SCAN": {"bader_charge_without_and_with_the_hole_e": [1.66, 1.27], "species'_gain_of_bader_electrons_with_the_hole": 0.17, "correction_for_the_hole's_images_already_included_eV": 3.09}}, {"line": "Cl 2p3/2", "atom": "Cl4", "which_is": "Cl in Si2Cl6, bonded to Si, and to In of the surface", "atoms_like_it_with_itself": 1, "bond_lengths_ang": {"Si": [2.15], "surface In": [2.74]}, "height_over_the_clean_face's_outermost_heavy_atom_ang": 0.8, "binding_energy_eV": {"r²SCAN": 205.83, "HSE06": 205.87, "PBEsol": 205.67}, "shifts": [{"from": "free Si2Cl6's Cl bonded to Si", "eV": {"r²SCAN": -0.63, "HSE06": -0.6, "PBEsol": -0.75}, "initial-state_part_in_r²SCAN_eV": 0.83, "final-state_part_in_r²SCAN_eV": -1.46}], "in_r²SCAN": {"bader_charge_without_and_with_the_hole_e": [-0.71, -0.02], "species'_gain_of_bader_electrons_with_the_hole": 0.15, "correction_for_the_hole's_images_already_included_eV": 3.02}}, {"line": "Cl 2p3/2", "atom": "Cl5", "which_is": "Cl in Si2Cl6, bonded to Si", "atoms_like_it_with_itself": 1, "bond_lengths_ang": {"Si": [2.19]}, "height_over_the_clean_face's_outermost_heavy_atom_ang": 1.4, "binding_energy_eV": {"r²SCAN": 204.49, "HSE06": 204.51, "PBEsol": 204.46}, "shifts": [{"from": "free Si2Cl6's Cl bonded to Si", "eV": {"r²SCAN": -1.96, "HSE06": -1.95, "PBEsol": -1.96}, "initial-state_part_in_r²SCAN_eV": -0.8, "final-state_part_in_r²SCAN_eV": -1.16}], "in_r²SCAN": {"bader_charge_without_and_with_the_hole_e": [-0.72, 0.0], "species'_gain_of_bader_electrons_with_the_hole": 0.15, "correction_for_the_hole's_images_already_included_eV": 3.06}}, {"line": "Cl 2p3/2", "atom": "Cl6", "which_is": "Cl in Si2Cl6, bonded to Si", "atoms_like_it_with_itself": 3, "bond_lengths_ang": {"Si": [2.12]}, "height_over_the_clean_face's_outermost_heavy_atom_ang": 1.0, "binding_energy_eV": {"r²SCAN": 204.98, "HSE06": 205.01, "PBEsol": 204.9}, "shifts": [{"from": "free Si2Cl6's Cl bonded to Si", "eV": {"r²SCAN": -1.48, "HSE06": -1.45, "PBEsol": -1.52}, "initial-state_part_in_r²SCAN_eV": -0.2, "final-state_part_in_r²SCAN_eV": -1.28}], "in_r²SCAN": {"bader_charge_without_and_with_the_hole_e": [-0.73, -0.01], "species'_gain_of_bader_electrons_with_the_hole": 0.13, "range_of_the_like_atoms'_initial-state_shifts_from_this_one_eV": [-0.06, 0.32], "correction_for_the_hole's_images_already_included_eV": 3.05}}, {"line": "Zn 2p3/2", "atom": "Zn7", "which_is": "surface Zn bonded to 3 O, and to Cl of the species", "atoms_like_it_with_itself": 1, "bond_lengths_ang": {"O": [1.9, 1.93, 2.02], "species Cl": [2.41]}, "height_over_the_clean_face's_outermost_heavy_atom_ang": -1.7, "binding_energy_eV": {"r²SCAN": 1027.63, "HSE06": 1027.78, "PBEsol": 1027.45}, "shifts": [{"from": "the substrate's own line", "eV": {"r²SCAN": 0.48, "HSE06": 0.48, "PBEsol": 0.45}, "initial-state_part_in_r²SCAN_eV": 0.46, "final-state_part_in_r²SCAN_eV": 0.02}], "in_r²SCAN": {"bader_charge_without_and_with_the_hole_e": [1.28, 1.86], "correction_for_the_hole's_images_already_included_eV": 2.77}}, {"line": "In 3d5/2", "atom": "In8", "which_is": "surface In bonded to 4 O, and to Cl of the species", "atoms_like_it_with_itself": 1, "bond_lengths_ang": {"O": [1.97, 2.02, 2.17, 2.27], "species Cl": [2.74]}, "height_over_the_clean_face's_outermost_heavy_atom_ang": -1.1, "binding_energy_eV": {"r²SCAN": 450.87, "HSE06": 450.98, "PBEsol": 450.67}, "shifts": [{"from": "the substrate's own line", "eV": {"r²SCAN": 0.49, "HSE06": 0.48, "PBEsol": 0.47}, "initial-state_part_in_r²SCAN_eV": 0.45, "final-state_part_in_r²SCAN_eV": 0.04}], "in_r²SCAN": {"bader_charge_without_and_with_the_hole_e": [1.86, 2.29], "correction_for_the_hole's_images_already_included_eV": 2.8}}, {"line": "O 1s", "atom": "O9", "which_is": "surface O bonded to Ga and In, and to Si of the species", "atoms_like_it_with_itself": 1, "bond_lengths_ang": {"Ga": [1.89], "In": [2.17], "species Si": [1.68]}, "height_over_the_clean_face's_outermost_heavy_atom_ang": -0.1, "binding_energy_eV": {"r²SCAN": 537.71, "HSE06": 537.75, "PBEsol": 537.69}, "shifts": [{"from": "the substrate's own line", "eV": {"r²SCAN": 1.67, "HSE06": 1.71, "PBEsol": 1.6}, "initial-state_part_in_r²SCAN_eV": 1.26, "final-state_part_in_r²SCAN_eV": 0.41}], "in_r²SCAN": {"bader_charge_without_and_with_the_hole_e": [-1.45, -0.88], "correction_for_the_hole's_images_already_included_eV": 2.91}}], "agreement_of_the_functionals": {"shifts_whose_sign_they_agree_on": 9, "shifts_whose_sign_they_disagree_on": 0, "their_mean_span": "0.09 eV, or 9% of the shifts' mean size"}, "clean_face's_top_atoms'_binding_energies_in_r²SCAN_eV": ["Zn bonded to 3 O, 3.0 Å deep: 1027.48", "Zn bonded to 3 O, 1.9 Å deep: 1028.13", "O bonded to Ga and In, 0.0 Å deep: 535.19", "In bonded to 4 O, 1.1 Å deep: 450.23", "O bonded to 2 Ga and Zn, 3.1 Å deep: 536.43", "O bonded to Zn and 2 Ga, 0.9 Å deep: 537.14", "O bonded to Ga, Zn and In, 2.0 Å deep: 536.06", "O bonded to Ga, Zn and In, 2.1 Å deep: 536.50", "O bonded to 3 Ga, 2.8 Å deep: 535.98", "O bonded to 3 Ga, 1.5 Å deep: 537.15", "O bonded to 2 Ga, 0.4 Å deep: 535.70"], "structure": {"about": "In Å, with z along the outward normal. The atoms with lines are numbered, and the rest of the species and the slab's nearest atoms follow.", "cell_ang": [[10.829, 0.0, 0.0], [0.318, 10.751, 0.0], [0.0, 0.0, 25.0]], "atoms": ["Si1 0.00 0.00 0.00", "Cl2 -0.21 -3.99 -0.79", "Si3 0.79 -2.33 0.25", "Cl4 2.81 -2.53 -0.47", "Cl5 -0.87 2.00 0.13", "Cl6 -1.93 -0.84 -0.27", "Zn7 -1.08 -3.36 -2.94", "In8 2.62 -0.59 -2.40", "O9 0.95 0.31 -1.35", "Cl 1.04 0.27 1.79", "Cl 0.85 -3.17 2.10", "Ga 0.54 1.57 -2.69", "O -0.75 -1.52 -3.25", "O -2.94 -3.62 -3.41", "O 4.50 -0.03 -2.20", "O 1.97 -2.03 -3.65", "O 0.21 -4.66 -3.79", "O 1.91 1.07 -3.79", "Ga -1.88 -7.45 -2.45", "O -1.30 1.47 -2.95", "O 0.34 3.33 -2.29", "Ga -3.40 -5.36 -3.09", "Ga 5.34 -0.21 -3.76", "Ga -0.30 -5.03 -5.53", "In 0.44 -1.50 -5.04", "Zn 1.51 4.62 -2.79", "O -0.22 -3.24 -6.10", "Ga -1.93 -0.15 -3.61", "Zn 2.23 -3.87 -3.62", "O -2.14 -6.47 -4.04", "O -3.03 -6.34 -1.59", "O 4.98 -1.83 -4.68", "In 7.03 -2.36 -4.92"]}, "run_times": ["the ground state of a slab in VASP, in PBEsol and then r²SCAN and then HSE06, with its answer to a field (101 atoms): 1,425 s on 16 vCPUs (Intel Xeon).", "a core hole of a slab in VASP, in PBEsol and then r²SCAN and then HSE06, 9 runs (101 atoms): 969 to 1,678 s each on 16 vCPUs (AMD EPYC)."]}